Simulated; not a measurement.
{"formula": "K2MoOCl5", "space_group": "Pnma", "property": "magnetic ordering temperature, exchange couplings and magnons", "method": {"name": "r²SCAN+U+rVV10 (U = 2.7 eV on Mo) fit to collinear orders' energies, with a classical Monte Carlo", "program": "The DFT code and UppASD 6.0.2", "known_error": "On oxides and fluorides with a U it was mostly too low, and came within a quarter of the measured ordering temperature for 7 of 9 in our first test but only 1 of 11 in a second, where it gave 0.1 to 2 times the measured one, and it was far too high for a ferromagnetic iodide."}, "notes": ["The couplings are from the energies of collinear orders, with the relaxed crystal held. 13 runs were made, in cells of up to 72 atoms. The k-meshes have 6 to 12 points.", "The magnons are from linear spin-wave theory without anisotropy.", "The Curie–Weiss temperature is much rougher than an ordering temperature, and can have the wrong sign where couplings compete.", "A coupling's neighbours are the number of such pairs that an atom of its first site has, on average.", "With the same couplings, quantum spins S would have mean-field and Curie–Weiss temperatures (S + 1)/S times as large as these classical ones.", "With a U the couplings and magnons may still be too strong. Classical spins order too low, which can hide that in the temperature.", "The remaining notes are on the crystal's structure and ground state.", "r²SCAN+U+rVV10 can choose the wrong magnetic order, or give one to a crystal that really has none.", "A U can give moments to a compound with one d electron that really has none, as it does the metal SrVO₃, and VO₂, whose ions really pair."], "caution": "The crystal's structure or ground state is in some doubt; see the notes after the results.", "values": {"neel_temperature_K": 2.0, "mean_field_temperature_K": 5.6, "curie_weiss_temperature_K": -5.3, "model_keeps_the_order": true, "magnon_bandwidth_meV": 2.9, "fastest_magnon_speed_km_per_s": 2.1, "slowest_magnon_speed_km_per_s": 0.57, "mean_spins_with_what_they_induce_μB": {"Mo": 1.0}, "chief_couplings": [{"pair": "Mo–Mo", "distance_Å": 5.99, "neighbours": 2, "spins": "opposed", "J_meV": -0.02}, {"pair": "Mo–Mo", "distance_Å": 6.66, "neighbours": 2, "spins": "opposed", "J_meV": -0.01}, {"pair": "Mo–Mo", "distance_Å": 7.07, "neighbours": 2, "spins": "opposed", "J_meV": -0.67}, {"pair": "Mo–Mo", "distance_Å": 7.23, "neighbours": 4, "spins": "parallel", "J_meV": 0.01}]}, "structure": {"cell": {"a": 13.165, "b": 9.827, "c": 6.765}, "sites": [["K", "8d", 0.1431, 0.0018, 0.1751], ["Mo", "4c", 0.4052, 0.25, 0.1732], ["O", "4c", 0.5034, 0.25, 0.0186], ["Cl", "4c", 0.2486, 0.25, 0.4078], ["Cl", "4c", 0.2752, 0.25, 0.9227], ["Cl", "4c", 0.5003, 0.25, 0.479], ["Cl", "8d", 0.1071, 0.5058, 0.6937]], "relaxed_in": "r²SCAN+U+rVV10 (U = 2.7 eV on Mo)", "starting_structure": "a measured one from the Crystallography Open Database"}, "ground_state": {"method": "r²SCAN+U+rVV10", "program": "dft", "energy_above_hull_meV_per_atom": 0, "magnetic_order": "antiferromagnetic"}, "notes_on_the_results": {"notes": ["They are fitted to E = −Σ J e·e over pairs of unit vectors, so a positive J favours parallel spins. There are 6 couplings, out to 8.7 Å, which take in those of longer bonds. Of the couplings, 2 are too small to tell from none, and taken as none. The fit misses the energies by 0.00 meV per spin, where those energies span 1.4 meV per spin.", "All of one atom's couplings add up to: Mo +1.45 meV. In such a sum each counts as positive where it favours this order. In the model, parallel spins lie 1.4 meV per spin above this order, with the structure held.", "In the model this order is stable against every small turn, so no spiral, canting or other order lies lower.", "The remaining notes are on the crystal's structure and ground state.", "The gap in r²SCAN+U+rVV10 may be too narrow, but a U on Mo or W can also open a gap in a crystal that is really a metal."]}, "run_times": {"this_property": ["r²SCAN+U+rVV10 single point, 13 runs (spin-polarised): from 18 s to 40 s (both of those: 36 atoms, 12 k-points) on 16 vCPUs (AMD EPYC), summing to 6.8 min.", "UppASD, classical Heisenberg Monte Carlo temperature scan with the model's ground state and spin waves (4 spins and 20 couplings per cell, supercells of some thousands of spins): 21 s on 16 vCPUs (AMD EPYC).", "Together these used 1.9 vCPU-hours."]}}